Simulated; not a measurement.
{"formula": "YZrAg", "space_group": "Cmcm", "property": "optical response and colour of a metal", "method": {"name": "r²SCAN", "program": "dft", "known_error": "In our tests on 21 metals, its reflectance near 633 nm missed the measured one by 4 percentage points in the median, but by 19 to 28 in copper, TiN and AuAl₂, and in an earlier test by 38 in VN."}, "notes": ["The spectrum is that of independent particles, without local fields or spin–orbit coupling. The free electrons' damping isn't calculated, but taken as 0.1 eV. The transitions between bands are smeared by 0.1 eV, and their lifetimes, which would smooth peaks and dips, are left out.", "A reflectance is a flat surface's at normal incidence, and the colour is that of its mirror reflection in daylight. They and ε are means over polarisations. The film is free-standing and has that mean ε, and the sunlight is AM1.5G. The sphere is far smaller than the wavelength, and a value for a range is a mean over photon energy.", "r²SCAN puts the filled d bands of Ag too high, so any transitions from them begin too low, in a true metal by some tenths of an eV.", "The lowest plasmon is taken as the first energy at which ε₁ rises through zero with an ε₂ under 2, or under 5 if that zero is sharp. The strongest peak of energy loss can lie far higher. Over 8 eV ε₁ often grazes zero, so the plasmon can be many eV wide, and another zero could have counted. Its energy hasn't been tested against measurement."], "values": {"unscreened_plasma_energy_of_free_electrons_eV": 3.03, "least_unscreened_plasma_energy_over_polarisations_eV": 2.21, "polarisation_of_plasmon_and_onset": "along a", "lowest_plasmon_eV": 12.72, "interband_onset_eV": null, "reflectance_percent": {"450 nm": 54, "550 nm": 56, "633 nm": 57, "650 nm": 57}, "permittivity_at_633_nm": {"ε1": -3.3, "ε2": 20}, "interband_ε2": {"0.5 eV": 65, "0.75 eV": 45, "1 eV": 36, "1.25 eV": 27, "1.5 eV": 26, "2 eV": 19, "3 eV": 10, "5 eV": 5.5}, "plasmonic_quality_−ε1/ε2_at_633_nm": 0.17, "colour_CIELAB": {"L*": 80, "a*": 1, "b*": 2, "C*": 2}, "sunlight_absorbed_by_an_opaque_piece_percent": 41, "daylight_through_a_10_nm_film_percent": 26, "width_of_hyperbolic_range_eV": 0.0, "absorption_of_a_small_sphere_in_water_um2_per_um3": {"400 to 700 nm": 18, "700 to 1350 nm": 5.4}, "mean_interband_ε2_from_800_to_2500_nm": 37}, "structure": {"cell": {"a": 3.465, "b": 16.072, "c": 5.117}, "sites": [["Y", "4c", 0, 0.0871, 0.25], ["Zr", "4c", 0, 0.7705, 0.25], ["Ag", "4c", 0, 0.4188, 0.25]], "relaxed_in": "r²SCAN", "starting_structure": "a calculated one from the Alexandria database"}, "ground_state": {"method": "r²SCAN", "program": "dft", "energy_above_hull_meV_per_atom": 85, "magnetic_order": "none"}, "notes_on_the_results": {"notes": ["The free electrons' plasma energy is 3.03 eV (3.5 along a, 2.2 along b and 3.2 along c). The plasmon is given for light polarised along a, where the crystal conducts best. That polarisation's ε₁ first rises through zero at 1.25 eV, but with an ε₂ of 23 that is too damped to count as a plasmon. The lowest zero that is sharp, or has little loss, is the plasmon at 12.72 eV.", "Up to 8 eV, the mean ε₂ of the transitions between bands has a local peak of 6.1 at 6.7 eV. For light polarised along a, the ε₂ of the transitions between bands is already over 1 at 0.3 eV, the lowest energy that is looked at, so no onset is given. A clear window, in which it stays under 1 just above the plasmon, is looked for only where the plasmon lies under 5 eV.", "At 633 nm, depending on the polarisation, it reflects 54% along a, 59% along b and 57% along c, a contrast of 5 points.", "The absorption of a small sphere of it in water has no strong, clear peak between 0.5 and 5 eV, but rises to 78 μm² per μm³ by 5 eV. The sphere's plasmon needs ε₁ near −3.5 and a small ε₂.", "From 5.35 eV to 5.78 eV, ε₁ is negative for one polarisation and positive for another, and that is the widest of several such stretches. But to count as hyperbolic it has to be larger in size than ε₂ in both, and no such range is 0.05 eV wide. Within that stretch it comes nearest at 5.52 eV, where ε is −0.17 + 5.0i along a, 0.25 + 4.8i along b and −0.95 + 5.2i along c."]}, "run_times": {"this_property": ["r²SCAN single point with independent-particle optics (6 atoms, 450 k-points, 225-point k-mesh for the optics, 104 bands, k·p interpolation between the k-points): 54 s on 4 vCPUs (AMD EPYC)."]}}